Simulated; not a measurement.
{"formula": "GaAl3P4", "space_group": "P-43m", "property": "elastic stiffness", "method": {"name": "r²SCAN, from the stresses under strains of about 1% with the atoms relaxed, at 0 K", "program": "dft", "known_error": "In our tests of r²SCAN on semiconductors and insulators without moments, the bulk modulus was typically 6% from the measured one (167 crystals), and the shear modulus 4%, mostly too high (57)."}, "notes": ["The constants are the independent ones, in Voigt's notation.", "The first three moduli are a polycrystal's, as Hill's means of Reuss's and Voigt's bounds, and they give the sound speeds and the Debye temperature. The hydrostatic bulk modulus is a single crystal's, in the limit of zero pressure. The minimum conductivity is Cahill's estimate of what vibrations alone would carry in the same solid fully disordered, at high temperature, and isn't the crystal's.", "An elastically stable crystal can still have unstable vibrations.", "The remaining notes are on the crystal's structure and ground state.", "The gap in r²SCAN is typically 20 to 30% too narrow, by our tests."], "structure": {"cell": {"a": 5.474}, "sites": [["Ga", "1a", 0, 0, 0], ["Al", "3c", 0, 0.5, 0.5], ["P", "4e", 0.2502, 0.2502, 0.2502]], "relaxed_in": "r²SCAN", "starting_structure": "an ordered model of a disordered alloy, made by putting other elements into a structure from the Materials Project or the Crystallography Open Database and relaxing it with the learned potential PET-OMat"}, "values": {"bulk_modulus_GPa": 89.6, "shear_modulus_GPa": 52.9, "young_modulus_GPa": 133, "poisson_ratio": 0.25, "elastically_stable": true, "elastic_constants_GPa": {"C11": 138, "C12": 65.4, "C44": 68.0}, "density_g_per_cm3": 2.78, "hydrostatic_bulk_modulus_GPa": 89.6, "bulk_modulus_bounds_GPa": [89.6, 89.6], "shear_modulus_bounds_GPa": [50.4, 55.3], "universal_anisotropy_index": 0.49, "bulk_over_shear_modulus": 1.7, "young_moduli_along_x_y_z_GPa": [96.1, 96.1, 96.1], "linear_compressibilities_along_x_y_z_per_TPa": [3.72, 3.72, 3.72], "longitudinal_sound_speed_km_per_s": 7.59, "transverse_sound_speed_km_per_s": 4.36, "mean_sound_speed_km_per_s": 4.84, "debye_temperature_K": 527, "minimum_lattice_thermal_conductivity_W_per_m_K": 1.2}, "ground_state": {"method": "r²SCAN", "program": "dft", "energy_above_hull_meV_per_atom": 3, "magnetic_order": "none"}, "run_times": {"this_property": ["r²SCAN relaxation in a fixed cell for the elastic constants, 2 runs (8 atoms, 108 k-points, 4 steps): 12 to 47 s each on 4 vCPUs."]}}